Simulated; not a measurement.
{"formula": "NaAlNb(PO4)3", "space_group": "R3c", "property": "spin–orbit splittings at the band edges", "method": {"name": "r²SCAN with spin–orbit coupling", "program": "dft", "known_error": "In our tests on 11 semiconductors with no atom heavier than tellurium, r²SCAN's split-off energies were typically 5% under the measured ones (in Carrier and Wei, arXiv:cond-mat/0403409), while its gaps are usually too narrow, and its spin splittings have had only one test against measurement (Sakano et al., arXiv:1205.3005)."}, "notes": ["The bands, and so the gap, were made self-consistent with spin–orbit coupling, with no atom moved.", "The remaining notes are on the crystal's structure and ground state.", "In a wide-gap oxide of Ti, V, Nb, Ta, Mo or W, the gap in r²SCAN is typically 0 to 15% below the measured edge of absorption, by our tests."], "values": {"r²SCAN_gap_without_the_coupling_eV": 3.21, "r²SCAN_gap_with_the_coupling_eV": 3.19, "valence_top_at": "Γ", "conduction_bottom_at": "Γ", "valence_spin_splitting_meV": 0, "valence_spin_splitting_coefficient_α_eV_Å": "under 0.05", "conduction_spin_splitting_meV": 0, "conduction_spin_splitting_coefficient_α_eV_Å": "under 0.05"}, "structure": {"cell": {"a": 8.508, "c": 21.783}, "sites": [["Na", "6a", 0, 0, -0.0015], ["Al", "6a", 0, 0, 0.1385], ["Nb", "6a", 0, 0, 0.3514], ["P", "18b", 0.0154, 0.2933, 0.2414], ["O", "18b", 0.0213, 0.1962, 0.9054], ["O", "18b", 0.0292, 0.1982, 0.1853], ["O", "18b", 0.1553, 0.4722, 0.967], ["O", "18b", 0.1795, 0.4788, 0.2491]], "relaxed_in": "r²SCAN", "starting_structure": "a calculated one from the Materials Project"}, "ground_state": {"method": "r²SCAN", "program": "dft", "energy_above_hull_meV_per_atom": 0, "magnetic_order": "none"}, "notes_on_the_results": {"notes": ["Without the coupling, neither edge is a threefold level that lies clear of the other bands, so no split-off energy is given.", "Spins at the valence edge: the band's two branches lie within 1 meV of each other. Near Γ they have no splitting that is linear in k, or one with a coefficient under 0.05 eV Å. The fit gives about 0.006, which is too small to be resolved here.", "Spins at the conduction edge: the band's two branches lie within 1 meV of each other. Near Γ they have no splitting that is linear in k, or one with a coefficient under 0.05 eV Å. The fit gives about 0.006, which is too small to be resolved here."]}, "run_times": {"this_property": ["r²SCAN+SOC single point with band energies (36 atoms, 3×3×3 k-mesh, with a search for the band edges over many further k-points): 72 s on 16 vCPUs (Intel Xeon)."]}}